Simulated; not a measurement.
{"formula": "EuMnRhGe2", "space_group": "I-4m2", "property": "electric field gradients and quadrupole couplings", "method": {"name": "r²SCAN", "program": "dft", "known_error": "In our tests on 74 crystals, none a known magnet or with a U, 83 quadrupole couplings lay typically 10% from the measured ones, but small ones can be far off, and in four salts with nearly degenerate d orbitals Fe's Mössbauer splittings were mostly 1.6 to 3 times too large."}, "notes": ["The gradients are for atoms at rest. Vzz is the tensor's principal value of largest size. A coupling is the size of eQVzz/h, for the isotope's tabulated quadrupole moment Q (Stone, IAEA, INDC(NDS)-0833, 2021).", "Spin–orbit coupling is left out, which can move the gradients at and beside Eu. In our tests it moved some heavy elements' by next to nothing, and Bi's in Bi₂Se₃ by over half.", "We haven't compared a gradient at Eu with measurement, so the known error doesn't cover it.", "The gradients are those of the magnetic state, whose order, uneven filling of the orbitals or slight distortion can give a site a gradient or an asymmetry that the structure's symmetry forbids. Where it makes a site's atoms differ, the largest is given. An NQR line leaves out the hyperfine field of that order, which would split it.", "The remaining notes are on the crystal's structure and ground state.", "r²SCAN puts Eu's filled 4f levels too high, which narrows the gap of a compound of divalent Eu or closes it, and its volume can be 5% too small. It also binds trivalent Eu too weakly, by about 0.6 eV for each Eu atom beyond its usual error, in our test against measurement.", "r²SCAN can give a metal moments that are too large, or that the real one lacks, and can choose the wrong order."], "caution": "Some of these results are doubtful; see the notes after them.", "values": {"sites": {"Eu": {"Vzz_1e21_V_per_m2": -4.46, "asymmetry": 0.24, "isotope": "151Eu", "quadrupole_coupling_size_MHz": 97.3, "highest_NQR_line_MHz": 28.9}, "Mn": {"Vzz_1e21_V_per_m2": -0.92, "asymmetry": 0.45, "Vzz_axis": "at right angles to c", "isotope": "55Mn", "quadrupole_coupling_size_MHz": 7.31, "highest_NQR_line_MHz": 2.11}, "Rh": {"Vzz_1e21_V_per_m2": -0.7, "asymmetry": 0.81}, "Ge": {"Vzz_1e21_V_per_m2": 7.31, "asymmetry": 0.68, "isotope": "73Ge", "quadrupole_coupling_size_MHz": 34.6, "highest_NQR_line_MHz": 5.55}}}, "structure": {"cell": {"a": 4.11, "c": 10.921}, "sites": [["Eu", "2a", 0, 0, 0], ["Mn", "2c", 0, 0.5, 0.25], ["Rh", "2d", 0, 0.5, 0.75], ["Ge", "4e", 0, 0, 0.3802]], "relaxed_in": "r²SCAN", "starting_structure": "a calculated one, made by putting other elements into a structure from the Materials Project or the Crystallography Open Database and relaxing it with the learned potential PET-OMat"}, "ground_state": {"method": "r²SCAN", "program": "dft", "energy_above_hull_meV_per_atom": 27, "magnetic_order": "antiferromagnetic"}, "notes_on_the_results": {"notes": ["By Löwdin's projections, Mn's d orbitals hold 5.58 electrons, and dxy + dx²−y² − (dxz + dyz)/2 − dz² is −0.01, with z along the axis of Vzz. These counts move charge from anions to cations, so they compare only between sites with like neighbours, and to about 0.03 electron. A positive imbalance makes Vzz more positive, but uneven p orbitals, which aren't counted, often outweigh it.", "At Eu, Rh and Ge, a coarser mesh of k-points may change the gradient by up to a quarter, or by 0.04 × 10²¹ V/m² where it is small.", "Where the asymmetry is near 1, Vzz's sign and axis say little.", "The remaining notes are on the crystal's structure and ground state.", "In its magnetic order, a distortion strains the crystal by up to 0.4%, which is averaged out in the structure that is given."]}, "run_times": {"this_property": ["r²SCAN single point with electric field gradients, 2 runs (10 atoms, spin-polarised): 73 s (1,152 k-points) and 2.1 min (2,160 k-points) on 16 vCPUs (AMD EPYC).", "r²SCAN single point (10 atoms, 480 k-points, spin-polarised): 43 s on 16 vCPUs (AMD EPYC).", "Together these used 64 vCPU-minutes."]}}